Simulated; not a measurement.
{"formula": "Th2PuS3", "space_group": "C2/m", "property": "relaxed structure and formation energy", "method": {"name": "r²SCAN", "program": "dft", "known_error": "On compounds of Pa to Cm in our tests, with or without rVV10, it missed over 50 measured formation enthalpies by 0.07 to 0.08 eV per atom and 147 volumes by 2.2% on average."}, "notes": ["A learned potential took the relaxation's first steps, and DFT finished it. No distortion of lower symmetry was looked for, except any that an order of spins or orbitals brings, so the crystal may be unstable against one.", "The values with spin–orbit coupling rest on a further run, with no atom moved and the spins started along c. All the others leave it out. With Pa to Cm we haven't tested the coupling's effect on the formation energy against measurement, and it can differ much between functionals and between programs.", "The hull is built from a list of measured and predicted phases of these elements, in the same method. Most of those were relaxed by a learned potential and then loosely by DFT, which in a few left the potential's cell as it was.", "In our tests the cohesive energies of Th to Cm missed by up to 1 eV per atom.", "The density takes Pu's mass number as 244.", "The states at the Fermi level are averaged over about 0.1 eV.", "A label such as Th1 counts that element's sites, in the structure's order.", "A partly filled 5f shell has several states in r²SCAN, and a calculation can end in one that is up to 0.1 eV per atom above the lowest, with another gap and another ranking of the magnetic orders. In our tests, r²SCAN's volumes for metals with moments on plutonium ran from 6% too small to 10% too large.", "The moments on plutonium are the spins alone, without the orbital moment, which opposes the spin and is usually as large or larger. The real moments on plutonium, and their order, may be quite different, and in many such metals they vanish. With five 5f electrons plutonium's real moment is about 1 μB at most, and with six it is zero, so a larger spin here doesn't mean a larger real moment.", "Thorium and plutonium have no stable isotopes, so this crystal is radioactive.", "DFT can miss strong correlation in the 5f bands of plutonium, so the real states at the Fermi level may be quite different.", "r²SCAN can give a metal moments that are too large, or that the real one lacks, and can choose the wrong order."], "caution": "Some of these results are doubtful; see the notes after them.", "structure": {"cell": {"a": 7.03, "b": 12.007, "c": 6.945, "beta": 109.05}, "sites": [["Th", "2a", 0, 0, 0], ["Th", "2d", 0, 0.5, 0.5], ["Th", "4g", 0, 0.3323, 0], ["Pu", "4h", 0, 0.1655, 0.5], ["S", "4i", 0.2452, 0, 0.7454], ["S", "8j", 0.2508, 0.1686, 0.2559]], "relaxed_in": "r²SCAN", "before_relaxation": {"source": "a calculated one from the Alexandria database", "space_group": "C2/m", "cell": {"a": 6.936, "b": 11.974, "c": 6.981, "beta": 109.18}, "sites": [["Th", "2a", 0, 0, 0], ["Th", "2d", 0, 0.5, 0.5], ["Th", "4g", 0, 0.3354, 0], ["Pu", "4h", 0, 0.167, 0.5], ["S", "4i", 0.2407, 0, 0.7402], ["S", "8j", 0.2493, 0.1695, 0.2567]]}}, "values": {"formation_energy_eV_per_atom": -2.085, "energy_above_hull_meV_per_atom": 11, "cohesive_energy_eV_per_atom": 6.08, "band_gap_eV": 0.0, "states_at_fermi_level_per_eV_per_atom": 0.67, "unenhanced_sommerfeld_coefficient_mJ_per_K2_per_mol_of_atoms": 1.57, "density_g_per_cm3": 9.64, "volume_Å3_per_atom": 23.09, "magnetic_order": "antiferromagnetic", "kind_of_order_is_decided_in_this_method": false, "net_moment_μB_per_formula_unit": 0.0, "formation_energy_with_spin_orbit_eV_per_atom": -2.056, "band_gap_with_spin_orbit_eV": 0.0, "states_at_fermi_level_with_spin_orbit_per_eV_per_atom": 0.7, "dimensions_of_bonding": 3, "is_polar": false, "nearest_neighbours_Å": {"Pu–S": 2.81, "Th–S": 2.84}, "neighbours": {"Th1": "6 S (2 at 2.84 and 4 at 2.88 Å), 8 Th (2 at 3.99, 4 at 4.05 and 2 at 4.06 Å) and 4 Pu at 4.00 Å [ThS₆ octahedron]", "Th2": "6 S at 2.85 Å, 6 Th (4 at 4.01 and 2 at 4.06 Å) and 6 Pu (2 at 4.02 and 4 at 4.04 Å) [ThS₆ octahedron]", "Th3": "6 S (2 at 2.84, 2 at 2.87 and 2 at 2.88 Å), 8 Th at 3.99 to 4.05 Å and 4 Pu (2 at 4.01 and 2 at 4.06 Å) [ThS₆ octahedron]", "Pu": "6 S (2 at 2.81 and 4 at 2.82 Å) [PuS₆ octahedron]", "S1": "2 Pu at 2.81 Å and 4 Th (1 at 2.84, 1 at 2.85 and 2 at 2.88 Å)", "S2": "2 Pu at 2.82 Å and 4 Th at 2.84 to 2.88 Å"}, "shortest_distances_of_other_pairs_Å": {"Pu–Pu": 3.97}, "lowest_mixture_of_other_formulas": [{"formula": "ThPuS2", "space_group": "P4/mmm", "share_of_atoms": 0.667, "formation_energy_eV_per_atom": -2.123, "structure_is_by_analogy": true}, {"formula": "ThS", "space_group": "Fm-3m", "share_of_atoms": 0.333, "formation_energy_eV_per_atom": -2.041, "structure_is_from": "the Materials Project"}], "energy_above_that_mixture_meV_per_atom": 11}, "notes_on_the_results": {"notes": ["Through their 6 S, Th1 and Th3 each share edges with 8 Th and 4 Pu, and corners with 2 Th (Th–S–Th 178°) and 4 Pu. Through its 6 S, Th2 shares edges with 6 Th and 6 Pu, and corners with 6 Th (Th–S–Th 178°). Through its 6 S, Pu shares edges with 9 Th and 3 Pu, and corners with 6 Th.", "The formation energy is relative to fcc Th, distorted δ-Pu (not its usual form, antiferromagnetic in r²SCAN, unlike the real metal) and orthorhombic S₈.", "Another structure of this formula, one built by analogy with a form of CeTh₂S₃, in space group P-3m1, lies 2 meV per atom above the crystal, which counts as a tie, and has nearly the same volume.", "The magnetic order is undecided, since the lowest states are too close to rank with confidence."]}, "run_times": {"relaxation_and_ground_state": ["The learned potential PET-OMat, first guess at the structure, which DFT may not use (12 atoms): 6 s on 4 vCPUs (Intel Xeon).", "r²SCAN single point (12 atoms, 32 k-points, spin-polarised): 43 s on 4 vCPUs (Intel Xeon).", "r²SCAN single point, 23 runs (spin-polarised): from 15 s (24 atoms, 60 k-points, light settings) to 4.0 min (48 atoms, 96 k-points) on 16 vCPUs, summing to 28 min.", "r²SCAN relaxation, 3 runs (spin-polarised): from 2.9 min (12 atoms, 160 k-points, 6 steps) to 8.7 min (48 atoms, 36 k-points, 4 steps) on 16 vCPUs (Intel Xeon), summing to 17 min.", "r²SCAN single point with band energies (24 atoms, 192 k-points, bands at 151 k-points, spin-polarised): 8.9 min on 16 vCPUs (Intel Xeon).", "r²SCAN single point with density of states (24 atoms, 36 k-points, 288-point k-mesh for the density of states, spin-polarised): 1.9 min on 16 vCPUs (Intel Xeon).", "r²SCAN+SOC single point with density of states (24 atoms, 36 k-points, 288-point k-mesh for the density of states): 35 min on 16 vCPUs (Intel Xeon).", "Together these used 24 vCPU-hours."]}}